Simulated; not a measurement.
{"formula": "Sm2Co17H3", "space_group": "R-3m", "property": "magnetic moments under pressure", "method": {"name": "r²SCAN, from cells of slightly less and more volume with the shape and atoms relaxed, at 0 K", "program": "our DFT code", "known_error": "In our tests of r²SCAN on three strongly magnetic metals, the net moment's fall with pressure was within 12% of the measured one in two of them, but three times too small in YFe₂, and in 29 crystals whose d ln m/d ln V was 1 or more, another meta-GGA found no magnetic order in half, and typically differed by a factor of two in the rest; none of those tests used our PAW files with 4f in the core."}, "notes": ["The remaining notes are on the crystal's structure and ground state.", "Sm is calculated as trivalent, with its 4f electrons held in the core, so their moment and levels are left out. Its PAW file is pslibrary's, regenerated with an added f projector that was set by agreement with VASP.", "r²SCAN can give a metal moments that are too large, or that the real one lacks, and can choose the wrong order.", "r²SCAN puts the magnetic metals Cr, Fe and Co too low in energy beside many of their compounds, so this crystal's energy above the hull may be too high."], "caution": "Some of these results are doubtful; see the notes after them.", "values": {"log_moment_slope_with_log_volume": 0.75, "hydrostatic_bulk_modulus_GPa": 174}, "structure": {"cell": {"a": 8.381, "c": 12.085}, "sites": [["Sm", "6c", 0, 0, 0.3462], ["Co", "6c", 0, 0, 0.0952], ["Co", "9d", 0.5, 0, 0.5], ["Co", "18f", 0.2805, 0, 0], ["Co", "18h", 0.1629, 0.8371, 0.1819], ["H", "9e", 0.5, 0, 0]], "relaxed_in": "r²SCAN", "starting_structure": "a calculated one from the Materials Project"}, "ground_state": {"method": "r²SCAN", "program": "our DFT code", "energy_above_hull_meV_per_atom": 92, "magnetic_order_without_4f_moments": "ferromagnetic"}, "notes_on_the_results": {"notes": ["With 2% less and more volume (steps of 0.02 in ln V), and the shape and atoms relaxed, in the same magnetic order, the pressure changes by +3.65 and −3.30 GPa, which is a bulk modulus of 174 GPa. Each 1% of volume changes a by 0.33% and c by 0.35%.", "The integral of the spin density's size, which is 1.58 μB per atom, changes by −1.43% when squeezed and by +1.57% when stretched, so d ln m/d ln V is 0.75. The net moment changes by −0.352 and +0.417 μB per formula unit.", "Its elastic constants didn't settle whether the structure is mechanically stable, and these results are for it with its symmetry kept."]}, "run_times": {"this_property": ["Our DFT code, r²SCAN relaxation in a fixed cell, 5 runs (22 atoms, 400 k-points, spin-polarised): from 53 s (3 steps) to 2.8 min (4 steps) on 16 vCPUs, summing to 8.9 min."]}}